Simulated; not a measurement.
{"formula": "Mg3Pd12Cu", "space_group": "P4/mmm", "property": "relaxed structure and formation energy", "method": {"name": "r²SCAN", "program": "dft", "known_error": "On alloys and other crystals with few anions or none in our tests, it missed measured formation enthalpies by 0.05 eV per atom and volumes by 1.5% on average. Its competing phases and elements may have used any of our builds. Put on one zero, their energies agreed within 0.13 meV per atom in nine of ten, but about one magnetic run in fifty ended in another state."}, "notes": ["A learned potential took the relaxation's first steps, and DFT finished it. No distortion of lower symmetry was looked for, except any that an order of spins or orbitals brings, so the crystal may be unstable against one.", "The hull is built from a list of measured and predicted phases of these elements, in the same method. Most of those were relaxed by a learned potential and then loosely by DFT, which in a few left the potential's cell as it was.", "In our tests the cohesive energies of 22 transition metals missed by 0.4 eV per atom on average, and a compound carries its elements' errors in proportion.", "The states at the Fermi level are averaged over about 0.1 eV.", "A label such as Mg1 counts that element's sites, in the structure's order.", "The formation energy is relative to hcp Mg, fcc Pd (ferromagnetic in r²SCAN, unlike the real metal; the moments lower that metal by about 10 meV per Pd atom) and fcc Cu.", "Our list of phases has no other structure of this formula, so none was compared."], "values": {"formation_energy_eV_per_atom": -0.363, "energy_above_hull_meV_per_atom": 14, "cohesive_energy_eV_per_atom": 4.0, "band_gap_eV": 0.0, "states_at_fermi_level_per_eV_per_atom": 0.95, "unenhanced_sommerfeld_coefficient_mJ_per_K2_per_mol_of_atoms": 2.25, "density_g_per_cm3": 9.84, "volume_Å3_per_atom": 14.92, "magnetic_order": "none", "dimensions_of_bonding": 3, "is_polar": false, "nearest_neighbours_Å": {"Pd–Cu": 2.71, "Pd–Pd": 2.71, "Mg–Pd": 2.76}, "neighbours": {"Mg1 and Mg2": "12 Pd at 2.76 to 2.79 Å [cuboctahedron]", "Pd1, Pd3 and Pd4": "4 Mg at 2.76 to 2.79 Å and 8 Pd at 2.76 to 2.79 Å [cuboctahedron]", "Pd2": "8 Pd at 2.71 Å and 4 Cu at 2.76 Å [cuboctahedron]", "Pd5": "8 Pd (2 at 2.71, 4 at 2.76 and 2 at 2.78 Å), 2 Cu at 2.71 Å and 2 Mg at 2.78 Å [cuboctahedron]", "Cu": "12 Pd (8 at 2.71 and 4 at 2.76 Å) [cuboctahedron]"}, "shortest_distances_of_other_pairs_Å": {"Mg–Cu": 3.86, "Mg–Mg": 3.91, "Cu–Cu": 3.91}, "lowest_mixture_of_other_formulas": [{"formula": "MgPd5", "space_group": "Cmmm", "share_of_atoms": 0.45, "formation_energy_eV_per_atom": -0.334, "structure_is_from": "Alexandria"}, {"formula": "MgPd3", "space_group": "I4/mmm", "share_of_atoms": 0.4, "formation_energy_eV_per_atom": -0.471, "structure_is_from": "the Materials Project"}, {"formula": "MgPd6Cu5", "space_group": "Cmmm", "share_of_atoms": 0.15, "formation_energy_eV_per_atom": -0.258, "structure_is_from": "OQMD"}], "energy_above_that_mixture_meV_per_atom": 14}, "structure": {"cell": {"a": 3.906, "c": 15.645}, "sites": [["Mg", "1a", 0, 0, 0], ["Mg", "2g", 0, 0, 0.2534], ["Pd", "1c", 0.5, 0.5, 0], ["Pd", "1d", 0.5, 0.5, 0.5], ["Pd", "2h", 0.5, 0.5, 0.2537], ["Pd", "4i", 0, 0.5, 0.1269], ["Pd", "4i", 0, 0.5, 0.3801], ["Cu", "1b", 0, 0, 0.5]], "relaxed_in": "r²SCAN", "before_relaxation": {"source": "a calculated one from the Alexandria database", "space_group": "P4/mmm", "cell": {"a": 3.96, "c": 15.778}, "sites": [["Mg", "1a", 0, 0, 0], ["Mg", "2g", 0, 0, 0.2528], ["Pd", "1c", 0.5, 0.5, 0], ["Pd", "1d", 0.5, 0.5, 0.5], ["Pd", "2h", 0.5, 0.5, 0.2533], ["Pd", "4i", 0, 0.5, 0.1268], ["Pd", "4i", 0, 0.5, 0.3798], ["Cu", "1b", 0, 0, 0.5]]}}, "notes_on_the_results": {"notes": ["The relaxed crystal is itself among the listed phases, one from Alexandria.", "No lower state came from starting with parallel or opposed spins."]}, "run_times": {"relaxation_and_ground_state": ["The learned potential PET-MAD, first guess at the structure, which DFT may not use (16 atoms): 13 s on 4 vCPUs (AMD EPYC).", "r²SCAN single point, 2 runs (16 atoms): 22 s (243 k-points, light settings) and 33 s (32 k-points, spin-polarised) on 4 vCPUs (Intel Xeon).", "r²SCAN single point, 19 runs (16 atoms): from 9 s to 35 s (both of those: 243 k-points, spin-polarised, light settings) on 16 vCPUs, summing to 5.4 min.", "r²SCAN relaxation, 2 runs (16 atoms, 5 steps): 8 s (196 k-points) and 21 s (864 k-points) on 16 vCPUs (AMD EPYC).", "r²SCAN single point with band energies (16 atoms, 196 k-points, bands at 111 k-points): 16 s on 16 vCPUs (Intel Xeon).", "Together these used 1.7 vCPU-hours."]}}